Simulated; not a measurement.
{"formula": "ScNi7", "space_group": "Fm-3m", "property": "magnetic ground state among collinear orders", "method": {"name": "r²SCAN", "program": "dft", "known_error": "On metals of V to Ni other than oxides and halides in our tests, it told rightly whether a magnet has a net moment or is an antiferromagnet in 82 of 96, made strong magnets' net moments 14% too large on average, and gave moments to 13 of 22 that have no magnetic order. Its competing phases and elements may have used any of our builds. Put on one zero, their energies agreed within 0.13 meV per atom in nine of ten, but about one magnetic run in fifty ended in another state."}, "notes": ["The moments are spins alone, and a site's is that within a sphere whose radius is about 0.4 of its atom's shortest bond.", "A label such as Ni1 counts that element's sites, in the structure's order.", "Moments that are too large can reverse the polarisation's sign, as they do in iron.", "In our tests r²SCAN made most magnetic metals' net moments too large, a few by over half. A weak moment can be several times too large, and even a large one may not be real."], "caution": "Some of these results are doubtful; see the notes after them.", "structure": {"cell": {"a": 7.147}, "sites": [["Sc", "4a", 0, 0, 0], ["Ni", "4b", 0.5, 0.5, 0.5], ["Ni", "24d", 0, 0.25, 0.25]], "relaxed_in": "r²SCAN", "starting_structure": "a calculated one from the Alexandria database"}, "values": {"magnetic_order": "ferromagnetic", "kind_of_order_is_decided_in_this_method": true, "net_moment_μB_per_formula_unit": 3.38, "magnetisation_T": 0.43, "site_moments_μB": {"Sc": -0.13, "Ni1": 0.85, "Ni2": 0.52}, "spin_polarisation_at_fermi_level_percent": -57, "list_of_orders": [{"order": "parallel spins", "energy_meV_per_magnetic_atom": 0}, {"order": "spins opposed in 1/4 of the Ni1–Ni2 pairs at 2.53 Å, half of the Ni2–Ni2 pairs at 3.57 Å and half at 4.38 Å (0.2 to 0.6 μB on Ni)", "energy_meV_per_magnetic_atom": 27}, {"order": "spins opposed in half of the Ni2–Ni2 pairs at 4.38 Å (0.4 μB on only 3/7 of the Ni)", "energy_meV_per_magnetic_atom": 31}]}, "ground_state": {"method": "r²SCAN", "program": "dft", "energy_above_hull_meV_per_atom": 100}, "notes_on_the_results": {"notes": ["By their coarse meshes of k-points, the list's energies can be several meV off.", "The polarisation is averaged over about 0.1 eV, and is negative since it favours the minority spin.", "This is the lowest state found from 11 collinear starts. The list's distances and energies, per Ni, are from rougher runs with fewer k-points, on the structure relaxed from parallel spins. With the two compared states relaxed and with the full k-points, the best other state lies 27 meV per Ni higher. The list leaves out further states, from +33 up."]}}